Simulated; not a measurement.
{"step": "a step that breaks As8–H249 and forms As4–H249, which the search gave in place of As• + HCl → As–Cl + H", "site": "a dangling bond on As, backed by one As, one Ga and one In", "place": "1.4 Å into the In₀.₅Ga₀.₅As from interface 2, the lower As-terminated (001) face of In₀.₅Ga₀.₅As under Al₂O₃", "stack": "Al₂O₃ on As-terminated In₀.₅Ga₀.₅As(001)", "model": "The clean cell has 247 atoms and is 11.8 × 11.7 Å in the plane. It repeats 20 Å of In₀.₅Ga₀.₅As and 12 Å of amorphous Al₂O₃, with no vacuum. The cell is a periodic stack of 20 Å of In₀.₅Ga₀.₅As(001), at its own r²SCAN lattice in the plane, and 12 Å of amorphous Al₂O₃, of about 3.2 g/cm³. The alloy is ordered, with In and Ga in alternate planes that are normal to the interface. The channel's two faces have 13 As–Al and 4 As–H bonds, and 4 As–As between their own atoms. The film has just enough oxygen to close every shell. The learned potentials NEP89 and PET-MAD melted the film and cooled it over about 110 ps, with restraints that kept the faces' chosen bonds, the layers and a small dipole, and kept it from crystallising. It was chosen from several such quenches for a clean gap and a weak field in the channel, in r²SCAN. r²SCAN made and undid 12 defects in it, to let it settle, and relaxed its atoms and its period. A real interface has many local structures, and this is only one model. Its faces' As was allowed to bond to the film's metal but not to O, which sets a large dipole. Seven As atoms there are threefold. In HSE06 the film's bands, and probably its defects' levels with them, lie 1.7 eV lower against the channel than on a cation-terminated (001) face, and the barrier for electrons is 1.1 eV in place of 2.8. Measured barriers are nearer the latter.", "method": "Plane-wave PAW DFT in our DFT code, with waves that fade out about a cutoff of 510 eV and end at 561, the one k-point (¼, ¼, ¼) and 0.01 eV of Gaussian smearing. A model of springs sketched routes for this step, with its possible partners and the sides from which they meet. PET-MAD and another learned potential followed those, and proposed 6 routes. The meta-GGA r²SCAN took a single point at each one's top, and relaxed the ends of each, with all atoms free in a fixed lattice. It ran a climbing-image nudged elastic band of five inner images on 1 of them. That path dipped under an end, so it was run again from the dip. The screened hybrid HSE06 then relaxed that route's ends and band again. The values in the double range-separated hybrid HISS and the long-range corrected hybrid LC-ωPBE are single points on HSE06's structures. The values in r²SCAN+rVV10 and the GGA RPBE are single points on r²SCAN's structures. The periodic images of each stage's fitted dipole are removed by this study's own model of layered dielectrics. Every functional's start, top and end were solved with a search for lower electronic states. This is one step at one site of one model, and another mechanism can be lower. The energies have no vibrations, tunnelling or temperature.", "known_errors": "Against 10 measured activation energies of H₂'s reaction with dangling bonds and of the H's loss, with zero-point terms, HSE06 was 0.35 eV off on average (16% of their size). That missed our marks, but beat predicting no change between like cases. The others' mean misses were: HISS 0.36 eV (17%), r²SCAN 0.39 eV (18%). At the Si and Ge of a channel, its barriers counted from H₂ in the gas were on average 0.33 eV too low (21%), and its energies to free an H atom 0.48 eV too high (18%). Some of the measured barriers count from H₂ dissolved in the oxide, which could move that first error by 0.1 eV (6%) either way. Those are all in Si, SiGe, SiC or SiO₂, and no other material's, passivant's or step's energy was checked. In 162 cases drawn at random, a wider search from another seed found a top over 0.1 eV lower in r²SCAN for 11, by up to 1.05 eV (65% of its barrier). In 124 cases, VASP's r²SCAN barrier on the same structures differed by 0.01 eV on average (0.9%). A site alone was relaxed once from the clean stack's structure, with no search for lower forms. ", "notes": ["The path was begun for the named step, so a more direct one between these ends can be much lower.", "In HSE06 and r²SCAN the step between the relaxed ends differs from its name, as Cl248–H249 is parted at both ends and As8–Cl248 is parted at both ends.", "In HSE06 and r²SCAN the H that is given off ends bonded to As4, and not as a free atom."], "conventions": "The reaction energy is the end's less the start's. Each is this route's own local minimum, with the reactants or the products side by side, and their lowest form can lie well under it. Atoms keep their numbers in the clean stack, but for added ones and the site's own H, which follow those, and z runs across the layers. Each near atom is given in one periodic image, so a bond may cross the cell's edge. An IAO charge is an atom's charge in our DFT code's intrinsic atomic orbitals.", "bonds_in_HSE06": {"broken": ["As8–H249"], "formed": ["As4–H249"]}, "reverse_barrier_eV": {"HSE06": 1.59, "HISS": 1.69, "LC-ωPBE": 1.75, "r²SCAN": 1.61, "r²SCAN+rVV10": 1.57, "RPBE": 1.44}, "reaction_energy_between_the_separated_parts_eV": {"HSE06": 1.98, "HISS": 1.93, "LC-ωPBE": 1.94, "r²SCAN": 1.85, "r²SCAN+rVV10": 1.6, "RPBE": 2.49}, "agreement_of_the_functionals": {"spread_of_the_barrier": "0.45 eV, or 29% of HSE06's barrier", "all_give_the_reaction_energy_one_sign": true}, "paths": {"HSE06": {"distance_along_it_angstrom": [0.0, 1.66, 3.12, 4.75, 5.95, 7.51, 9.03], "uncorrected_energy_eV": [0.0, 0.07, 1.5, 1.52, 1.47, 0.9, -0.05], "lengths_angstrom": {"As4–H249": [5.75, 5.68, 4.57, 3.33, 2.48, 1.54, 1.51], "As8–Cl248": [3.2, 3.16, 3.14, 3.14, 3.03, 3.04, 2.8], "As8–H249": [1.5, 1.49, 2.46, 3.65, 4.14, 4.71, 5.35], "Cl248–H249": [2.62, 2.35, 1.3, 1.29, 1.32, 2.29, 4.06]}}, "r²SCAN": {"distance_along_it_angstrom": [0.0, 1.32, 2.6, 3.85, 5.02, 6.6, 8.04], "uncorrected_energy_eV": [0.0, 0.77, 1.38, 1.48, 1.42, 0.7, -0.11], "lengths_angstrom": {"As4–H249": [5.92, 4.83, 4.32, 3.36, 2.56, 1.53, 1.5], "As8–Cl248": [3.15, 3.11, 3.09, 3.14, 3.02, 2.98, 2.81], "As8–H249": [1.49, 1.68, 3.02, 3.66, 4.16, 4.67, 5.37], "Cl248–H249": [2.48, 1.68, 1.31, 1.3, 1.32, 2.41, 3.98]}}}, "hydrogen's_vibrations_in_r²SCAN": {"moving_atoms_with_all_others_held": ["H249"], "harmonic_modes_per_cm": {"start": [535, 725, 2289], "top": ["368i", 386, 2696], "end": [589, 603, 2196]}, "zero_point_energy_to_add_eV": {"barrier": {"H": -0.029, "D": -0.02}, "reverse_barrier": {"H": -0.019, "D": -0.013}, "reaction_energy": {"H": -0.01, "D": -0.007}}}, "electrons_in_HSE06": {"gap of In₀.₅Ga₀.₅As, eV": 0.52, "start": {"iao_charges": {"Cl248": -0.35, "H249": 0.02, "As8": 0.11}, "hirshfeld_spins": {"As1": 0.64, "Cl248": 0.1}}, "top": {"iao_charges": {"Cl248": -0.03, "H249": 0.24, "As8": 0.01}, "hirshfeld_spins": {"As8": 0.57}, "localised orbitals over the valence edge of In₀.₅Ga₀.₅As": [{"eV": 0.72, "spin": "down", "filling": 0.0, "largest_shares": {"As8": 0.43, "As23": 0.07}}]}, "end": {"iao_charges": {"Cl248": -0.33, "H249": 0.01, "As8": 0.08}, "hirshfeld_spins": {"As8": 0.5, "Cl248": 0.1}, "localised orbitals over the valence edge of In₀.₅Ga₀.₅As": [{"eV": -0.36, "spin": "up", "filling": 1.0, "largest_shares": {"As1": 0.18, "As8": 0.17, "Cl248": 0.07, "As23": 0.06}}, {"eV": 0.73, "spin": "down", "filling": 0.0, "largest_shares": {"As8": 0.33, "As7": 0.07, "Cl248": 0.07, "Ga14": 0.06}}]}}, "ends_in_HSE06": {"start": [{"atom": "Cl248", "bonds_angstrom": {"Al182": 2.336}}, {"atom": "H249", "bonds_angstrom": {"As8": 1.497}}, {"atom": "As8", "bonds_angstrom": {"H249": 1.497, "As7": 2.453, "Ga14": 2.568, "In11": 2.676}, "bond_angles_degrees": [93.5, 103.3, 108.4, 114.2, 116.5, 118.1]}], "end": [{"atom": "Cl248", "bonds_angstrom": {"Al182": 2.282}}, {"atom": "H249", "bonds_angstrom": {"As4": 1.506}}, {"atom": "As8", "bonds_angstrom": {"As7": 2.456, "Ga14": 2.554, "In11": 2.646}, "bond_angles_degrees": [100.9, 114.1, 120.5]}]}, "near_atoms_in_HSE06_angstrom": {"start": {"H249": [-2.68, 0.58, 0.27], "Cl248": [-1.21, 2.75, 0.39], "O156": [-1.62, -1.87, -1.29], "O136": [-0.75, 0.68, -2.71], "As3": [0.03, -2.68, 1.56], "Al218": [3.05, 0.6, -0.54], "O159": [0.6, 2.52, -1.8], "Al182": [-1.21, 2.3, -1.9], "In11": [-0.81, -0.58, 2.93], "As4": [2.86, 0.14, 1.76], "As8": [-2.98, 0.44, 1.73], "O167": [-3.58, -0.18, -1.73], "Al130": [1.65, 3.59, -0.84], "Al111": [-3.52, -1.8, -1.06], "O241": [-3.0, 2.53, -1.69], "Ga10": [2.21, 2.25, 2.83], "As19": [0.74, 0.97, 4.37], "As1": [1.2, 4.04, 1.53], "Al233": [-4.28, 1.37, -1.95], "As7": [-4.42, -1.51, 1.41], "Ga12": [1.99, -3.44, 2.99], "Ga14": [-4.0, 2.54, 2.81], "Al147": [-3.94, 3.89, -0.97], "In15": [5.17, -0.5, 2.71], "As20": [3.56, -1.99, 4.31], "O193": [-2.57, 5.07, -1.71], "In9": [-0.72, 5.43, 2.82], "O205": [-5.41, 2.52, -1.13], "As23": [-5.23, 1.0, 4.34]}, "top, those over 0.1 Å from the start": {"H249": [0.0, 0.0, 0.0], "Cl248": [-0.38, 1.14, 0.48], "O136": [-0.74, 0.63, -2.83], "As3": [-0.03, -2.65, 1.66], "O159": [0.42, 2.61, -1.83], "Al182": [-1.28, 2.2, -2.1], "In11": [-0.97, -0.59, 3.11], "As8": [-3.11, 0.44, 1.86], "Al130": [1.53, 3.63, -0.86], "O241": [-2.87, 2.5, -1.4], "Ga10": [2.1, 2.36, 2.74], "As1": [1.3, 4.25, 1.45], "Al233": [-4.22, 1.39, -1.84], "Ga14": [-4.06, 2.6, 2.86], "In9": [-0.72, 5.34, 2.69]}, "end, those over 0.1 Å from the start": {"H249": [2.18, -0.48, 2.1], "Cl248": [-0.88, 1.41, 0.24], "O136": [-0.72, 0.62, -2.86], "Al218": [3.03, 0.63, -0.64], "O159": [0.52, 2.57, -1.89], "Al182": [-1.24, 2.12, -1.9], "In11": [-0.97, -0.55, 2.96], "As4": [3.17, 0.59, 1.74], "As8": [-3.07, 0.48, 1.72], "Al130": [1.55, 3.6, -0.87], "O241": [-2.96, 2.55, -1.5], "Ga10": [2.01, 2.53, 2.86], "As1": [1.34, 4.33, 1.43], "Ga12": [1.91, -3.53, 2.98], "In15": [5.23, -0.64, 2.83], "As20": [3.46, -2.02, 4.29], "In9": [-0.73, 5.34, 2.67]}}, "other_routes_in_r²SCAN": ["Its start relaxed to the end's bonds, or most of the way.", "Its start relaxed to the end's bonds, or most of the way.", "Both its ends relaxed to the same bonds.", "Both its ends relaxed to the same bonds."], "run_times": ["r²SCAN relaxation in our DFT code (247 atoms): 162 s on 16 vCPUs (AMD EPYC).", "r²SCAN single point with a search for lower states in our DFT code, 2 runs (246 to 247 atoms): 108 to 149 s each on 32 vCPUs (AMD EPYC).", "sketches of the reaction's routes from a model of springs: 4 s on 2 vCPUs (AMD EPYC).", "searches for saddles and their ends with a learned potential, and not DFT (248 atoms): 41 s on one shared H100.", "r²SCAN single point in our DFT code, 6 runs (248 atoms): 139 to 517 s each on 16 vCPUs (AMD EPYC, Intel Xeon).", "r²SCAN relaxation of a reaction's end in our DFT code, 7 runs (246 to 248 atoms): 408 to 2,169 s each on 16 vCPUs (AMD EPYC 9755, Intel Xeon).", "search of the reaction's routes with the learned potential PET-MAD (248 atoms): 774 s on 16 vCPUs (AMD EPYC).", "r²SCAN relaxation of a reaction's end in our DFT code, 13 runs (247 to 248 atoms): 14 to 54 s each on one H100.", "r²SCAN elastic band in our DFT code, 2 runs (248 atoms): 137 to 173 s each on one H100.", "r²SCAN single point with a search for lower states in our DFT code, 4 runs (247 to 248 atoms): 16 to 18 s each on one H100.", "HSE06 relaxation in our DFT code (247 atoms): 280 s on 32 vCPUs (AMD EPYC).", "HSE06 single point with a search for lower states in our DFT code, 2 runs (246 to 247 atoms): 49 to 54 s each on one H200.", "HSE06 relaxation of a reaction's end in our DFT code, 3 runs (247 to 248 atoms): 25 to 53 s each on one H100.", "HSE06 elastic band in our DFT code (248 atoms): 483 s on one H100.", "HSE06 single point with a search for lower states in our DFT code, 4 runs (247 to 248 atoms): 55 to 74 s each on one H100.", "HSE06 relaxation of a reaction's end in our DFT code (246 atoms): 35 s on one H200.", "HISS single point with a search for lower states in our DFT code, 4 runs (247 to 248 atoms): 72 to 105 s each on one H100.", "HISS single point with a search for lower states in our DFT code, 2 runs (246 to 247 atoms): 68 to 81 s each on one H200.", "RPBE single point with a search for lower states in our DFT code, 4 runs (247 to 248 atoms): 13 to 18 s each on one H100.", "RPBE single point with a search for lower states in our DFT code, 2 runs (246 to 247 atoms): 78 to 129 s each on 32 vCPUs (AMD EPYC).", "r²SCAN+rVV10 single point with a search for lower states in our DFT code, 4 runs (247 to 248 atoms): 15 to 22 s each on one H100.", "r²SCAN+rVV10 single point with a search for lower states in our DFT code, 2 runs (246 to 247 atoms): 88 to 212 s each on 32 vCPUs (AMD EPYC, Intel Xeon).", "LC-ωPBE single point with a search for lower states in our DFT code, 4 runs (247 to 248 atoms): 132 to 160 s each on one H100.", "LC-ωPBE single point with a search for lower states in our DFT code, 2 runs (246 to 247 atoms): 117 to 145 s each on one H200.", "r²SCAN displacements of hydrogen in our DFT code, 3 runs (248 atoms): 706 to 1,103 s each on 16 vCPUs (AMD EPYC, Intel Xeon)."]}